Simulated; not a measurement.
{"formula": "Ba2Sr6IrPd", "space_group": "Fm-3m", "property": "Bader charges", "method": {"name": "r²SCAN, with Bader's analysis of the density", "program": "our DFT code", "known_error": "In our tests on over 100 crystals, our DFT code's and VASP's mean charges of an element differed by 0.01 e in the median, and by about 0.3 e at most, in perchlorates, where our DFT code's match a calculation with all the electrons."}, "notes": ["A Bader charge is not an oxidation state: in a salt it's usually smaller, and in an alloy it also counts how the atoms share the space.", "Our own script averages the atoms' charges, and gives any maximum of the density on a bond between two like atoms of a non-metal or metalloid to those atoms.", "Electrons between the atoms, as in an electride, count as an atom's unless the density has a maximum there.", "The values leave out spin–orbit coupling."], "caution": "The crystal's structure or ground state is in some doubt; see the notes after the results.", "structure": {"cell": {"a": 12.201}, "sites": [["Ba", "8c", 0.25, 0.25, 0.25], ["Sr", "24e", 0.2445, 0, 0], ["Ir", "4a", 0, 0, 0], ["Pd", "4b", 0.5, 0.5, 0.5]], "relaxed_in": "r²SCAN", "starting_structure": "a calculated one from the Alexandria database"}, "values": {"mean_charges_e": {"Ba": 0.26, "Sr": 0.95, "Ir": -3.3, "Pd": -2.51}, "mean_basin_volumes_Å3": {"Ba": 59.0, "Sr": 32.1, "Ir": 69.2, "Pd": 62.9}, "electrons_outside_the_atoms_per_formula_unit": 0.44}, "ground_state": {"method": "r²SCAN", "program": "our DFT code", "energy_above_hull_meV_per_atom": 58, "magnetic_order": "ferromagnetic", "kind_of_order_is_decided_in_this_method": false}, "notes_on_the_results": {"notes": ["The density has maxima away from the nuclei, whose 0.44 electrons per formula unit belong to no atom.", "The basins leave out 3% of the cell, where the density is under 0.001 electrons per bohr³ or belongs to no atom.", "The remaining notes are on the crystal's structure and ground state.", "The magnetic order is undecided, since a rougher run with opposed spins, which are slight within the atomic spheres, ended near or below parallel spins and wasn't followed up. DFT often gives a metal weak moments that the real one lacks, so this one's may not be real."]}, "run_times": {"this_property": ["Our DFT code, r²SCAN single point with Bader charges, 2 runs (10 atoms, 6×6×6 k-mesh, spin-polarised): 70 s each on 4 vCPUs (AMD EPYC)."]}}